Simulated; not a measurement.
{"formula": "Sr3CrSn2O9", "space_group": "C2/m", "property": "magnetic ordering temperature, exchange couplings and magnons", "method": {"name": "r²SCAN+U (U = 1 eV on Cr) fit to collinear orders' energies, with a classical Monte Carlo", "program": "The DFT code and UppASD 6.0.2", "known_error": "On oxides and fluorides with a U it was mostly too low, and came within a quarter of the measured ordering temperature for 7 of 9 in our first test but only 1 of 11 in a second, where it gave 0.1 to 2 times the measured one, and it was far too high for a ferromagnetic iodide."}, "notes": ["The couplings are from the energies of collinear orders, with the relaxed crystal held. 13 runs were made, in cells of up to 60 atoms. The k-meshes have 24 to 48 points.", "The Curie–Weiss temperature is much rougher than an ordering temperature, and can have the wrong sign where couplings compete.", "A coupling's neighbours are the number of such pairs that an atom of its first site has, on average.", "With the same couplings, quantum spins S would have mean-field and Curie–Weiss temperatures (S + 1)/S times as large as these classical ones.", "With a U the couplings and magnons may still be too strong. Classical spins order too low, which can hide that in the temperature.", "The values leave out spin–orbit coupling.", "The remaining notes are on the crystal's structure and ground state.", "r²SCAN+U can choose the wrong magnetic order, or give one to a crystal that really has none.", "With a U, an order of the d orbitals can distort a crystal far more than it really does."], "caution": "Some of these results are doubtful; see the notes after them.", "values": {"neel_temperature_K": 2.4, "mean_field_temperature_K": 6.9, "curie_weiss_temperature_K": -8.3, "model_keeps_the_order": true, "magnon_bandwidth_meV": 2.1, "fastest_magnon_speed_km_per_s": 1.5, "mean_spins_with_what_they_induce_μB": {"Cr": 2.0}, "chief_couplings": [{"pair": "Cr–Cr", "distance_Å": 5.6, "neighbours": 2, "spins": "parallel", "J_meV": -0.12}, {"pair": "Cr–Cr", "distance_Å": 5.64, "neighbours": 4, "spins": "opposed", "J_meV": -0.51}, {"pair": "Cr–Cr", "distance_Å": 6.9, "neighbours": 2, "spins": "parallel", "J_meV": 0.01}, {"pair": "Cr–Cr", "distance_Å": 8.89, "neighbours": 8, "spins": "half opposed", "J_meV": 0.01}]}, "structure": {"cell": {"a": 9.8, "b": 5.604, "c": 6.901, "beta": 90.45}, "sites": [["Sr", "2a", 0, 0, 0], ["Sr", "4i", 0.3328, 0, 0.6644], ["Cr", "2c", 0, 0, 0.5], ["Sn", "4i", 0.3351, 0, 0.1737], ["O", "2b", 0, 0.5, 0], ["O", "4e", 0.25, 0.25, 0], ["O", "4i", 0.174, 0, 0.3551], ["O", "8j", 0.0699, 0.2394, 0.6663]], "relaxed_in": "r²SCAN+U (U = 1 eV on Cr)", "starting_structure": "a calculated one from the Alexandria database"}, "ground_state": {"method": "r²SCAN+U", "program": "dft", "energy_above_hull_meV_per_atom": 53, "magnetic_order": "antiferromagnetic"}, "notes_on_the_results": {"notes": ["They are fitted to E = −Σ J e·e over pairs of unit vectors, so a positive J favours parallel spins. There are 5 couplings, out to 8.9 Å, which take in those of longer bonds. The fit misses the energies by 0.00 meV per spin, where those energies span 2.1 meV per spin.", "All of one atom's couplings add up to: Cr +1.79 meV. In such a sum each counts as positive where it favours this order. In the model, parallel spins lie 2.0 meV per spin above this order, with the structure held.", "In the model this order is stable against every small turn, so no spiral, canting or other order lies lower.", "In one direction its order has next to no stiffness, since its layers or chains are hardly coupled or since couplings cancel, and a lone layer or chain of such spins never quite orders. So the Monte Carlo's figure is only an estimate: the temperature at which the order spreads across the finite sample that was simulated, or across one of its layers. Whether and where the real crystal orders would depend on its anisotropy and on quantum fluctuations, which are left out.", "The magnons are from linear spin-wave theory without anisotropy. The long waves' speed in the slowest direction couldn't be settled.", "The remaining notes are on the crystal's structure and ground state.", "The crystal's relaxation began in space group P-3m1 with 15 atoms in the primitive cell, and didn't keep that symmetry.", "In our tests on oxides of tetravalent or pentavalent Cr, so narrow a gap in r²SCAN with a U was typically a quarter of HSE06's. So it may be several times too narrow, though the only one that we could set against measurement was too wide."]}, "run_times": {"this_property": ["r²SCAN+U single point, 13 runs (spin-polarised): from 15 s (30 atoms, 48 k-points) to 51 s (60 atoms, 24 k-points) on 16 vCPUs (AMD EPYC), summing to 7.9 min.", "UppASD, classical Heisenberg Monte Carlo temperature scan with the model's ground state and spin waves (2 spins and 16 couplings per cell, supercells of some thousands of spins): 21 s on 16 vCPUs (AMD EPYC).", "Together these used 2.2 vCPU-hours."]}}